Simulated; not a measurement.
{"property": "XPS core-level shifts at a defect", "host": "zinc-blende GaP", "formula": "GaP", "space_group": "F-43m", "defect": "Cd on a site of Ga next to a vacancy of Ga", "symbol": "Cd_Ga–v_Ga(-2)", "charge": -2, "series": ["Core-level shifts of Cd in zinc-blende GaP", "Core-level shifts of the host's atoms around a guest on a site of Ga next to a vacancy of Ga in zinc-blende GaP"], "method": "Every value is calculated by DFT, and not measured, in the plane-wave PAW program VASP 6.6.1. The cell has 216 sites, on a lattice from r²SCAN in our DFT code, with one mean-value k-point, a cutoff of 410 eV, a finer grid for the density than usual and the PAW files Cd, Ga_GW and P_GW. The Ga that gets a hole has Ga_d_GW instead, whose d shell is in the valence, both with the hole and without, but not in the relaxation or the table of atoms. The start is the lowest state of this charge in an earlier search of many sites, shapes and spins, in r²SCAN and HSE06. Its relaxation is in the meta-GGA r²SCAN, as a closed shell. That state's bonds, charges and core levels are used to choose at most three atoms, within 5.5 Å of the defect. On that structure, r²SCAN, the screened hybrid HSE06 and the GGA PBEsol give each one's binding energy as the difference of two total energies (ΔSCF), without and with a whole core hole. Its electron leaves the cell, the valence electrons relax, and the atoms and the other core electrons are held. The hole has no spin, and there is no spin–orbit coupling. Such an energy holds a constant of the PAW file, so only its shift is given, from a reference in the same supercell. Our own code aligns each cell with the perfect one by its far atoms' core levels, and takes out the potential of a charged defect's images, as Kumagai and Oba's point charges (Phys. Rev. B 89, 195205) in the crystal's calculated static permittivity. Bader charges are from critic2, with the smooth valence density summed in the whole density's basins, so they can differ from all-electron ones. The warm-ups start from neutral atoms' density, which in a charged cell draws a harmless warning from VASP's mixer (BRMIX).", "definitions": "A positive shift is to a higher binding energy. It's that between two peaks of one sample, with one Fermi level, in the limit of few defects. A defect that moves the Fermi level also moves all the peaks together, which isn't counted. A charged defect's own potential is counted, with no screening by free carriers or by a nearby defect of the other sign. The initial-state part is from the Kohn–Sham core level in the ground state, and the screening part is the rest, which is negative where the electrons screen the hole better than at the reference. The final state is the one that an SCF with a closed shell reached, and there are no satellites, widths or intensities. Few atoms lie beside a dilute defect, so a shift doesn't show that its peak could be seen. A small v is a vacancy.", "lab_check": "This method missed its lab check, whose mark was a mean miss of 25%. On 36 shifts of a host's atom with one or two known bonds changed, r²SCAN's mean miss was 0.63 eV, or 56% of the measured shifts' mean size (59% in HSE06 and 52% in PBEsol). Of the 34 that were measured at 0.3 eV or more, it gave 33 the right sign and 1 almost no shift, but it gave the smaller shift of Si–H in silicon the wrong sign. All are lines of O, C, Si, Ge or As, so no metal's line was checked, and none was measured at a lone defect in a bulk crystal. They are of the same bond at a surface, at an interface or in a film, where its strain, screening and charge differ. Our shift was too large in 13 of the 14 where our defect was charged (mostly O–H), and too small in 15 of the 22 where it was neutral. On 6 shifts between two forms of a guest, mostly in heavily doped or implanted samples, r²SCAN's mean miss was 2.55 eV (89%), with every sign right. Most of that miss is from two shifts in SiO₂ between forms of opposite charge, which it made about 2.5 times too large.", "known_error": "In our tests in r²SCAN, a cell about twice as large moved 35 shifts at 16 charged defects by a mean 0.02 eV (1.5% of their mean size) and at most 0.08, and 12 shifts at 6 neutral ones by a mean 0.04 eV (6%) and at most 0.15, at a deep defect in silicon. A cutoff of 600 eV with harder PAW files for the light elements moved 20 shifts by a mean 0.01 eV (0.7%). Like atoms' core levels in the perfect cells differ by up to 0.04 eV, and mostly by under 0.01, so a shift of under 0.1 eV means little. Searching 61 defects again, with three times the random moves, found a lower state at 7 of their 183 stable charges (4%).", "notes": ["With one k-point, atoms that should be alike beside a deep defect in silicon can differ in their places and shifts, and the most shifted of them is the one given. This host has shown the same error.", "In our tests on a few gas molecules, the frozen core of this PAW file for P made P 2p shifts about 8% larger than all-electron ΔSCF's in PySCF."], "lines": [{"line": "Cd 3d", "atom": "Cd1", "which": "the defect's own Cd", "neighbours_in_r²SCAN": "4 P at 2.50 to 2.76 Å", "Bader_charge_in_r²SCAN_e": 0.63, "against": "the line of Cd_Ga(-1) in the same crystal", "shift_eV": {"r²SCAN": 0.12, "HSE06": 0.15, "PBEsol": 0.04}, "agreement_between_methods": "The three methods don't settle the sign, as at least one is within 0.1 eV of zero. They span 0.11 eV, or 106% of their mean size.", "parts_in_r²SCAN_eV": {"initial_state": 0.04, "screening": 0.08}, "alignment_and_images_included_in_r²SCAN_eV": -0.26, "reference_sites_in_r²SCAN": [{"neighbours": "4 P at 2.49 Å", "Bader_charge_e": 0.57}]}, {"line": "P 2p", "atom": "P2", "which": "the P whose bonds the defect changes most, or one of several such, which is on or near a site of its own, 1.7 Å from the nearest part of the defect", "neighbours_in_r²SCAN": "2 Ga at 2.39 to 2.40 Å, 1 P at 2.45 Å and 1 Cd at 2.76 Å", "Bader_charge_in_r²SCAN_e": -0.5, "against": "the line of P in the perfect crystal", "note": "With the hole the far atoms feel only part of the charge that they do of a hole in the perfect crystal (72% in r²SCAN and 64% in PBEsol). So some charge may have fallen towards that hole, or another final state may lie close by, and this shift is less sure.", "shift_eV": {"r²SCAN": -0.38, "HSE06": -0.27, "PBEsol": -0.4}, "agreement_between_methods": "The three methods agree on the sign. They span 0.13 eV, or 37% of their mean size.", "parts_in_r²SCAN_eV": {"initial_state": -0.07, "screening": -0.31}, "alignment_and_images_included_in_r²SCAN_eV": -0.48, "reference_sites_in_r²SCAN": [{"neighbours": "4 Ga at 2.36 Å", "Bader_charge_e": -0.8}]}, {"line": "Ga 2p", "atom": "Ga9", "which": "the Ga whose bonds the defect changes most, or one of several such, which is on or near a site of its own, 3.5 Å from the nearest part of the defect", "neighbours_in_r²SCAN": "4 P at 2.36 to 2.63 Å", "Bader_charge_in_r²SCAN_e": 0.79, "against": "the line of Ga in the perfect crystal", "shift_eV": {"r²SCAN": -0.2, "HSE06": -0.13, "PBEsol": -0.25}, "agreement_between_methods": "The three methods agree on the sign. They span 0.12 eV, or 62% of their mean size.", "parts_in_r²SCAN_eV": {"initial_state": -0.14, "screening": -0.06}, "alignment_and_images_included_in_r²SCAN_eV": -0.44, "reference_sites_in_r²SCAN": [{"neighbours": "4 P at 2.36 Å", "Bader_charge_e": 0.8}]}], "structure_in_r²SCAN": {"shape": "One Cd lies 0.36 Å from a 4-fold site of Ga, with 4 P at 2.50 to 2.76 Å. A 4-fold site of Ga is empty, 3.49 Å from the Cd. Of the host's other atoms, these have drawn together: P–P from 3.86 to 2.45 Å.", "largest_force_eV_per_Å": 0.01, "triplet_above_the_closed_shell_at_this_structure_and_k_point_eV": 0.86, "references": {"Cd_Ga(-1)": "One Cd lies on a 4-fold site of Ga, with 4 P at 2.49 Å."}, "primitive_cell_Å": ["2.7260 -2.7260 0.0000", "-2.7260 0.0000 -2.7260", "2.7260 2.7260 0.0000"], "supercell_matrix": [[-3, -6, -3], [-3, 0, 3], [-3, 0, -3]], "nearest_image_Å": 16.4}, "run_times": ["r²SCAN relaxation in VASP, with core levels and a triplet's single point, 2 runs (215 to 216 atoms): 1,177 to 1,701 s each on 16 vCPUs (AMD EPYC, Intel Xeon).", "r²SCAN relaxation of the perfect cell in VASP, with core levels (216 atoms): 505 s on 16 vCPUs (AMD EPYC).", "r²SCAN single point in VASP, and its Bader charges in critic2, 3 runs (215 to 216 atoms): 687 to 847 s each on 16 vCPUs (AMD EPYC).", "r²SCAN single points without a core hole and with each, in VASP, from a semilocal warm-up, 5 runs (215 to 216 atoms): 903 to 1,308 s each on 16 vCPUs (AMD EPYC, Intel Xeon).", "HSE06 single point without a core hole, in VASP, from a semilocal warm-up, 5 runs (215 to 216 atoms): 1,238 to 2,144 s each on 16 vCPUs (AMD EPYC).", "HSE06 single point with a core hole, in VASP, from a semilocal warm-up, 6 runs (215 to 216 atoms): 1,322 to 2,580 s each on 16 vCPUs (AMD EPYC, Intel Xeon).", "PBEsol single points without a core hole and with each, in VASP, from a semilocal warm-up, 5 runs (215 to 216 atoms): 366 to 1,015 s each on 16 vCPUs (AMD EPYC).", "PBEsol single point without a core hole, in VASP, from a semilocal warm-up (216 atoms): 176 s on 16 vCPUs (Intel Xeon)."]}